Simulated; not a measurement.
{"formula": "Mg2Ni3Si", "space_group": "R-3m", "property": "electric field gradients and quadrupole couplings", "method": {"name": "r²SCAN", "program": "our DFT code", "known_error": "In our tests on 74 crystals, 83 quadrupole couplings of various elements lay typically 10% from the measured ones, and within 25% four times in five, though small ones can be far off."}, "notes": ["The gradients are for atoms at rest. Vzz is the tensor's principal value of largest size. A coupling is the size of eQVzz/h, for the isotope's tabulated quadrupole moment Q (Stone, IAEA, INDC(NDS)-0833, 2021).", "The gradient at Ni is less sure than the known error says. In our repeats of gradients over 0.3 × 10²¹ V/m² that passed our other checks, our DFT code's and VASP's sizes differed by over a quarter at 17 of 48 sites of Ni and 12 of 44 of Ir, against 4% of all others."], "caution": "Some of these results are doubtful; see the notes after them.", "values": {"sites": {"Mg": {"Vzz_1e21_V_per_m2": -0.51, "asymmetry": 0.0, "Vzz_axis": "along c (towards a neighbouring Mg)", "isotope": "25Mg", "quadrupole_coupling_size_MHz": 2.46, "highest_NQR_line_MHz": 0.737}, "Ni": {"Vzz_1e21_V_per_m2": -3.93, "asymmetry": 0.98, "isotope": "61Ni", "quadrupole_coupling_size_MHz": 15.4, "highest_NQR_line_MHz": 8.85}, "Si": {"Vzz_1e21_V_per_m2": -3.73, "asymmetry": 0.0}}}, "structure": {"cell": {"a": 4.947, "c": 10.98}, "sites": [["Mg", "6c", 0, 0, 0.3747], ["Ni", "9d", 0.5, 0, 0.5], ["Si", "3a", 0, 0, 0]], "relaxed_in": "r²SCAN", "starting_structure": "a calculated one from the Materials Project"}, "ground_state": {"method": "r²SCAN", "program": "our DFT code", "energy_above_hull_meV_per_atom": 0, "magnetic_order": "none"}, "notes_on_the_results": {"notes": ["At Ni and Si, a coarser mesh of k-points may change the gradient by up to a quarter, or by 0.04 × 10²¹ V/m² where it is small.", "Where the asymmetry is near 1, Vzz's sign and axis say little."]}, "run_times": {"this_property": ["Our DFT code, r²SCAN single point with electric field gradients (6 atoms, 18×18×18 k-mesh): 9 s on 16 vCPUs (AMD EPYC).", "Our DFT code, r²SCAN single point with electric field gradients (6 atoms, 2,646 k-points): 10 s on 4 vCPUs (AMD EPYC).", "Together these used 3.1 vCPU-minutes."]}}